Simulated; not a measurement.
{"formula": "La6CoAg2", "space_group": "P2_1/c", "property": "plasma frequency and Fermi velocity", "method": {"name": "r²SCAN", "program": "The DFT code and BoltzTraP2 26.3.1", "known_error": "In our tests on 28 metals, its plasma frequencies missed the measured ones by 13% in the median and were mostly too high, most of all in the magnets Fe and FeSn, at 1.7 and 2.6 times the measured."}, "notes": ["BoltzTraP2 interpolated the bands from 5844 irreducible k-points. The sums over the Fermi surface are at 300 K, without spin–orbit coupling. The plasma frequency is Drude's, unscreened. All electrons are taken to have one mean free path λ, which isn't calculated. Correlations that make electrons heavier are left out.", "The remaining notes are on the crystal's structure and ground state.", "r²SCAN puts the magnetic metals Cr, Fe and Co too low in energy beside many of their compounds, so one that has been made can seem unstable, most of all where that element is among its competing phases."], "values": {"plasma_frequency_eV": 1.91, "rms_fermi_velocity_1e5_m_per_s": 2.19, "resistivity_times_mean_free_path_1e-16_ohm_m2": 31.8, "lowest_plasma_frequency_eV": 1.78, "highest_plasma_frequency_eV": 2.01, "resistivity_times_mean_free_path_along_best_axis_1e-16_ohm_m2": 28.9, "resistivity_times_mean_free_path_along_worst_axis_1e-16_ohm_m2": 37.1}, "structure": {"cell": {"a": 7.173, "b": 7.49, "c": 12.522, "beta": 122.26}, "sites": [["La", "4e", 0.1371, 0.02, 0.2535], ["La", "4e", 0.247, 0.7034, 0.0574], ["La", "4e", 0.3434, 0.2006, 0.0509], ["Co", "2a", 0, 0, 0], ["Ag", "4e", 0.3023, 0.0771, 0.7638]], "relaxed_in": "r²SCAN", "starting_structure": "a calculated one from the Alexandria database"}, "ground_state": {"method": "r²SCAN", "program": "dft", "energy_above_hull_meV_per_atom": 42, "magnetic_order": "none"}, "notes_on_the_results": {"notes": ["The plasma frequency is 2.01 eV along b, 1.93 at 5° from c and 1.78 at 5° from the normal to the bc plane, with a root mean square of 1.91. On their own k-mesh, these sums have 0.91 states per eV and atom at the Fermi level.", "The resistivity times λ is 28.9 × 10⁻¹⁶ Ω m² along b, 30.7 at 4° from c and 37.1 at 4° from the normal to the bc plane, with a harmonic mean of 31.8."]}, "run_times": {"this_property": ["r²SCAN single point with band energies, 17 runs (18 atoms, 90 k-points): from 25 s (bands at 45 k-points) to 6.0 min (bands at 974 k-points) on 16 vCPUs, summing to 38 min.", "BoltzTraP2, band interpolation and Boltzmann transport, 5 runs (18 atoms, 14 bands): from 3 s (45 irreducible k-points) to 21 s (2,108 irreducible k-points) on 4 vCPUs (AMD EPYC), summing to 35 s.", "BoltzTraP2, band interpolation and Boltzmann transport (18 atoms, 14 bands, 5,844 irreducible k-points): 86 s on 32 vCPUs (Intel Xeon).", "Together these used 11 vCPU-hours."]}}